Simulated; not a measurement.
{"formula": "Pd3AuTe8", "space_group": "C2/m", "property": "Bader charges", "method": {"name": "r²SCAN+rVV10, with Bader's analysis of the density", "program": "our DFT code", "known_error": "In our tests on over 100 crystals, our DFT code's and VASP's mean charges of an element differed by 0.01 e in the median, and by about 0.3 e at most, in perchlorates, where our DFT code's match a calculation with all the electrons."}, "notes": ["A Bader charge is not an oxidation state: in a salt it's usually smaller, and in an alloy it also counts how the atoms share the space.", "Our own script averages the atoms' charges, and gives any maximum of the density on a bond between two like atoms of a non-metal or metalloid to those atoms.", "Electrons between the atoms, as in an electride, count as an atom's unless the density has a maximum there.", "The values leave out spin–orbit coupling."], "structure": {"cell": {"a": 10.281, "b": 8.159, "c": 8.75, "beta": 125.83}, "sites": [["Pd", "2a", 0, 0, 0], ["Pd", "4f", 0.25, 0.25, 0.5], ["Au", "2b", 0, 0.5, 0], ["Te", "4i", 0.0343, 0, 0.3356], ["Te", "4i", 0.4672, 0, 0.6497], ["Te", "8j", 0.2191, 0.2447, 0.1699]], "relaxed_in": "r²SCAN+rVV10", "starting_structure": "a calculated one from the Alexandria database"}, "values": {"mean_charges_e": {"Pd": -0.16, "Au": -0.3, "Te": 0.1}, "mean_basin_volumes_Å3": {"Pd": 18.4, "Au": 22.2, "Te": 27.5}}, "ground_state": {"method": "r²SCAN+rVV10", "program": "our DFT code", "energy_above_hull_meV_per_atom": 7, "magnetic_order": "none"}, "notes_on_the_results": {"notes": ["The remaining notes are on the crystal's structure and ground state.", "The crystal's relaxation began in space group P-1 with 12 atoms in the primitive cell, and ended within 0.03 Å of the higher symmetry of space group C2/m."]}, "run_times": {"this_property": ["Our DFT code, r²SCAN+rVV10 single point with Bader charges (12 atoms, 360 k-points): 80 s on 16 vCPUs (Intel Xeon)."]}}